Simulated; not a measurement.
{"formula": "Lu6RuO12", "space_group": "R-3", "property": "lattice thermal conductivity", "of": {"temperature_K": 300}, "method": {"name": "the phonons' Boltzmann equation with three-phonon, four-phonon and isotope scattering but none by electrons or spins, and wave-like tunnelling between branches, on forces from r²SCAN", "program": "The DFT code, phono3py 4.13 and FourPhonon 1.3, with our own scripts for the force constants", "known_error": "In our test on six metals, against the lattice's part in published calculations that have the electrons' scattering, three came within 15% and three were about 2 to 4 times too high, and four carbides and nitrides that we checked for their high values were 4 to 9 times too high."}, "notes": ["The crystal is taken as perfectly ordered, and any mixing of its elements on one kind of site, as in a solid solution, would usually lower the conductivity, and greatly if their masses differ widely.", "The conductivity is a mean over directions, for the perfect lattice as it is at 0 K, whether or not that survives to this temperature.", "The force constants were fitted to the forces in 74 randomly displaced supercells, without the long-range forces of Born charges, which need a gap.", "The forces are those of the ferromagnetic state that was calculated, at 0 K. Heat that the spins carry is left out, and so is their scattering of phonons. That scattering would lower the lattice's part, above all where the spins are disordered.", "In r²SCAN the crystal has no gap, or one of under 0.1 eV. Heat that electrons carry, which is most of a good metal's, is left out, and so is their scattering of phonons. In our test, InAs, InSb and black phosphorus, whose calculated gaps are under 0.1 eV, came within 13% of their measured conductivities. Cu, TiC and θ-TaN came within 15% of the lattice's part in published calculations that have that scattering, but W was 4 times as high. Al was about 2 to 3.5 times as high as published even without it. TiN, HfN, TaC and NbC, which were checked for their high values, were 4 to 9 times as high as published lattice parts.", "The strongest bonds set the cubic forces' share, which says little of a loosely held atom.", "The carriers' medians are weighted by the heat that each mode carries, and that of the free path needn't be the product of the other two. These medians follow whichever modes still carry the heat, so more scattering can raise them.", "Branches are counted from the lowest at each wavevector.", "The phonons' mesh has 375 wavevectors, and a listed mode's share of the heat is that of all its equivalent wavevectors together. The modes nearest Γ also stand for the longer waves that the mesh misses, so their shares, and those of the lowest frequencies, depend on the mesh.", "Tunnelling between branches is in the conductivity, and is left out of the shares of the heat and of the medians.", "The grains' walls are taken to scatter every phonon. The values by axis within one grain have the bulk crystal's tunnelling.", "The heat capacity and the diffusivity too are the vibrations' alone.", "The supercells' electrons are smeared by 0.2 eV, which weakens any anomaly that comes from the Fermi surface.", "Wavevectors q are in the reciprocal axes of the conventional cell.", "The remaining notes are on the crystal's structure and ground state.", "Without a U, r²SCAN can turn an insulating oxide or halide with moments into a metal.", "r²SCAN can give a metal moments that are too large, or that the real one lacks, and can choose the wrong order."], "caution": "The crystal's structure or ground state is in some doubt; see the notes after the results.", "values": {"conductivity_W_per_m_K": 3.0, "conductivity_by_axis_W_per_m_K": {"a": 2.9, "b": 2.9, "c": 3.4}, "isotopically_pure_conductivity_W_per_m_K": 3.0, "conductivity_in_100_nm_grains_W_per_m_K": 2.1, "conductivity_by_axis_within_one_100_nm_grain_W_per_m_K": {"a": 2.0, "b": 2.0, "c": 2.4}, "frequency_below_which_heat_is_carried_in_100_nm_grains_cm-1": {"50%": 56, "90%": 311}, "percent_of_heat_by_the_lowest_three_branches_in_100_nm_grains": 69, "lattice_thermal_diffusivity_mm2_per_s": 1.2, "isochoric_heat_capacity_MJ_per_m3_K": 2.64, "heat_carriers": {"median_free_path_nm": 41, "median_speed_km_per_s": 2.6, "median_lifetime_ps": 12, "percent_of_heat_capacity_that_carries_half_the_heat": 0.43}, "frequency_below_which_heat_is_carried_cm-1": {"50%": 44, "90%": 153}, "percent_of_heat_by_frequency_cm-1": {"0 to 50": 56, "50 to 100": 27, "100 to 150": 7, "150 to 200": 2, "200 to 250": 1, "250 to 300": 1, "300 to 350": 1, "350 to 400": 1, "over 400": 4}, "percent_of_heat_by_branch": {"1": 19, "2": 39, "3": 21, "4": 1, "5": 1, "6": 1, "7 to 57": 18}, "modes_that_carry_the_most_heat": [{"branch": 2, "at": "q = (1/5, 0, 0)", "equivalent_wavevectors": 6, "frequency_cm-1": 23, "speed_km_per_s": 2.8, "lifetime_ps": 94, "percent_of_heat": 14.1}, {"branch": 3, "at": "q = (0, 0, 1/5)", "equivalent_wavevectors": 2, "frequency_cm-1": 40, "speed_km_per_s": 5.2, "lifetime_ps": 35, "percent_of_heat": 5.8}, {"branch": 3, "at": "q = (1/5, 0, 0)", "equivalent_wavevectors": 6, "frequency_cm-1": 41, "speed_km_per_s": 4.7, "lifetime_ps": 12, "percent_of_heat": 5.3}, {"branch": 3, "at": "q = (0, 1/5, 1/5)", "equivalent_wavevectors": 6, "frequency_cm-1": 55, "speed_km_per_s": 4.4, "lifetime_ps": 12, "percent_of_heat": 3.7}, {"branch": 3, "at": "q = (1/5, 0, 1/5)", "equivalent_wavevectors": 6, "frequency_cm-1": 54, "speed_km_per_s": 4.2, "lifetime_ps": 10, "percent_of_heat": 2.9}, {"branch": 2, "at": "q = (1/5, 0, 1/5)", "equivalent_wavevectors": 6, "frequency_cm-1": 33, "speed_km_per_s": 2.9, "lifetime_ps": 21, "percent_of_heat": 2.8}, {"branch": 2, "at": "q = (0, 1/5, 1/5)", "equivalent_wavevectors": 6, "frequency_cm-1": 32, "speed_km_per_s": 2.8, "lifetime_ps": 19, "percent_of_heat": 2.5}, {"branch": 1, "at": "q = (1/5, 0, 1/5)", "equivalent_wavevectors": 6, "frequency_cm-1": 30, "speed_km_per_s": 2.7, "lifetime_ps": 20, "percent_of_heat": 2.4}], "heat_capacity_weighted_anharmonic_linewidth_percent_of_frequency": 2.6, "cubic_forces_at_classical_thermal_displacements_percent_of_harmonic": 16, "four_phonon_percent_of_heat_carrying_phonons_scattering": 12, "tunnelling_percent_of_conductivity": 13}, "structure": {"cell": {"a": 9.555, "c": 9.088}, "sites": [["Lu", "18f", 0.0435, 0.2567, 0.6452], ["Ru", "3a", 0, 0, 0], ["O", "18f", 0.0326, 0.2217, 0.3992], ["O", "18f", 0.0391, 0.1894, 0.8874]], "relaxed_in": "r²SCAN", "starting_structure": "a guess, made by putting other elements into another crystal's structure, and relaxing or resizing it with learned potentials"}, "ground_state": {"method": "r²SCAN", "program": "dft", "energy_above_hull_meV_per_atom": 3, "magnetic_order": "ferromagnetic"}, "notes_on_the_results": {"notes": ["The conductivity would be 13% higher without four-phonon scattering, and unchanged in the relaxation-time approximation.", "Our own correction for the longest sound waves, which phono3py's mesh samples poorly, gives 17% of the conductivity.", "Tunnelling isn't calculated again for the mean values without four-phonon scattering, with one isotope of each element and in grains, but is held at 0.38 W/(m K).", "By the fitted force constants, the lowest optical mode at Γ is 85 cm⁻¹, with 94% of its kinetic energy on Lu; and the lowest mode of the waves that double the cell, at q = (0, 1/2, 1), is 54 cm⁻¹, moving the atoms mostly perpendicular to c, with 87% of its kinetic energy on Lu and 13% on O.", "A separate calculation of its harmonic spectrum, by frozen waves, found no imaginary mode at its own wavevectors.", "The remaining notes are on the crystal's structure and ground state.", "The Ru ions lie on a symmetry axis and, by a rough count from the net moment, may have their d level partly filled. Uniform strains that split it led to no clearly lower state, but no run started from a Jahn–Teller distortion that alternates from ion to ion. So r²SCAN could have missed a gap that needs such a distortion, or an order of the orbitals or charges.", "The ground state's Fermi level lies about 0.1 eV below a gap of about 1.1 eV, with 1 hole between them for every 19 atoms.", "The ground state leaves out spin–orbit coupling, which is strong on Ru, and can change or remove the moments, and with them the order and any gap."]}, "run_times": {"this_property": ["Drawing of randomly displaced supercells: 2 s on 4 vCPUs (AMD EPYC).", "r²SCAN single point, 77 runs (spin-polarised): from 71 s (57 atoms, 24 k-points) to 12 min (95 atoms, 72 k-points) on 16 vCPUs (AMD EPYC), summing to 3.6 h.", "r²SCAN single point (95 atoms, 72 k-points, spin-polarised): 7.1 min on 32 vCPUs (AMD EPYC).", "phono3py and FourPhonon, phonon Boltzmann transport with three-phonon scattering and randomly sampled four-phonon processes, after a fit of force constants to given forces (19 atoms, 375 three-phonon q-points): 3.4 min on 16 vCPUs (AMD EPYC).", "Together these used 63 vCPU-hours."]}}